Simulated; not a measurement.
{"material": "GaN with Mg on 8.33% of the cation sites and Ti on 8.33% of the cation sites, as a (0001) film at 0% biaxial strain", "series": ["GaN with 4 X on cation sites and 4 Ti on cation sites, in a cell of 48 formula units, as a film at 0% strain: the element X changes", "GaN with 4 Mg on cation sites and 4 X on cation sites, in a cell of 48 formula units, as a film at 0% strain: the element X changes", "GaN with n Mg on cation sites and n Ti on cation sites, in a cell of 48 formula units, as a film at 0% strain: the number n changes", "GaN with 4 Mg on cation sites and 4 Ti on cation sites, in a cell of 48 formula units, as a film: the strain changes"], "method": "Plane-wave PAW DFT in our DFT code, with static nuclei, in a neutral periodic cell of 48 formula units, Ga40Mg4Ti4N48. Structures were searched with the learned potential PET-MAD, which also proposed the steps, and relaxed on r²SCAN+rVV10's forces at the k-point (¼, ¼, ¼). Values in r²SCAN, PBEsol and LDA are each relaxed again in that functional, on its own lattice, and HSE06's are single points on the r²SCAN+rVV10 structures. Energies, gaps and charges are taken on four k-points that include Γ, after a search for lower electronic states, which also tries spin in the main method, and in the others if the gap is narrow. A gap is between the last filled and the first empty level there, a defect's included. The smooth cutoff is centred at 570 eV, or 510 eV in HSE06. The film is a bulk cell with no surfaces, whose plane is held at this strain from the same composition's stress-free wurtzite phase (positive is tensile). Its height is free. The cations are in one fixed quasi-random arrangement. Coordinations are Hoppe's effective ones, with their weighted bond lengths. The layered structure is the wurtzite's own cell, relaxed with each column's mean buckling held at zero, so it needn't be a minimum. Two cells' levels are lined up by the mean electrostatic potential at their N atoms. There is no vibrational, surface or interface energy.", "known_errors": ["The checks against measurements give mean differences, for r²SCAN+rVV10 unless another method is named. Our marks were set beforehand. A value's is in brackets, and changes between compositions or stresses have to be within 50% of their size, with 80% going the right way.", "The lattice constant a, against AlScN and GaScN films: 0.8% off on 13 values (mark 1%); the changes are 31% off; 9 of 9 go the right way. This met our marks.", "The ratio c/a, against AlScN, AlBN, GaScN and ZnMgO films: 0.9% off on 20 values (mark 1.5%); the changes are 33% off; 12 of 12 go the right way. This met our marks.", "The HSE06 gap, against AlScN, AlBN, AlYN and ZnMgO films: 12% off on 13 values (mark 10%); the changes are 39% off; 7 of 8 go the right way. This missed our marks.", "The dopant's share past which rock salt is lower than wurtzite, against where it first appears in films: 33% off on 4 values (mark 25%). This missed our marks. It's 49% against 35 to 40% in AlScN, 37% against 58% in ZnMgO, and 19% against 30% in AlCrN.", "Other dopants weren't checked, nor the effects of vacancies or strain.", "VASP's r²SCAN+rVV10 differs by 1% on 7 energies (of 339 meV per formula unit on average).", "In undoped crystals, on 33 energies (of 350 meV per formula unit on average), the differences from the RPA are 3% for r²SCAN+rVV10, 5% for r²SCAN, 9% for PBEsol, 6% for LDA and 4% for HSE06.", "A doped cell's stress-free phases are searched twice, the second time harder. So a lower form may remain.", "Another quasi-random arrangement of the dopants changed 36 energies between phases by 5% on average, and 27 meV per formula unit at most."], "energy_over_the_wurtzite_phase_meV_per_formula_unit": {"layered hexagonal (held flat)": {"r²SCAN+rVV10": 455.9, "r²SCAN": 454.3, "PBEsol": 432.0, "LDA": 450.7, "HSE06": 461.1, "methods_agree_on_the_sign": "yes"}}, "lowest_of_these": {"r²SCAN+rVV10": "wurtzite", "r²SCAN": "wurtzite", "PBEsol": "wurtzite", "LDA": "wurtzite", "HSE06": "wurtzite"}, "changes": {"from": "GaN with Mg on 8.33% of the cation sites and Ti on 8.33% of the cation sites, stress-free", "the layered hexagonal (held flat) phase's energy over the wurtzite phase's, in meV per formula unit": {"r²SCAN+rVV10": 105.1, "r²SCAN": 94.8, "PBEsol": 100.7, "LDA": 109.6, "HSE06": 104.3, "methods_agree_on_the_sign": "yes"}, "the wurtzite phase's gap, in eV": {"r²SCAN+rVV10": 0.0, "r²SCAN": 0.0, "PBEsol": 0.0, "LDA": 0.0, "HSE06": 0.0, "methods_agree_on_the_sign": "too close to tell"}, "the wurtzite phase's last filled and first empty levels, in eV": {"HSE06": [0.0, 0.0]}}, "phases": {"wurtzite": {"search": "PET-MAD relaxed 17 starts, of which 17 kept this phase, and r²SCAN+rVV10 refined 1.", "r²SCAN+rVV10": {"a_A": 3.204, "c_A": 5.173, "c_over_a": 1.615, "mean_u": 0.379, "least_and_most_buckling_of_a_column_A": [0.57, 0.67], "volume_per_cation_site_A3": 23.0, "by_element": {"Ga": {"coordination": 4.0, "bond_A": 1.945, "bader_charge_e": 1.66}, "Mg": {"coordination": 4.0, "bond_A": 2.045, "bader_charge_e": 1.7}, "Ti": {"coordination": 4.0, "bond_A": 1.928, "bader_charge_e": 2.04}, "N": {"coordination": 3.9, "bond_A": 1.95, "bader_charge_e": -1.7}}, "mean_stress_in_the_plane_GPa": 0.0}, "r²SCAN": {"a_A": 3.211, "c_A": 5.184}, "PBEsol": {"a_A": 3.209, "c_A": 5.183}, "LDA": {"a_A": 3.179, "c_A": 5.137}, "gap_eV": {"r²SCAN+rVV10": 2.09, "r²SCAN": 2.1, "PBEsol": 1.8, "LDA": 1.76, "HSE06": 2.98}}, "layered hexagonal (held flat)": {"r²SCAN+rVV10": {"a_A": 3.204, "c_A": 4.904, "c_over_a": 1.53, "mean_u": 0.5, "least_and_most_buckling_of_a_column_A": [0.0, 0.0], "volume_per_cation_site_A3": 21.8, "by_element": {"Ga": {"coordination": 3.1, "bond_A": 1.855, "bader_charge_e": 1.7}, "Mg": {"coordination": 3.4, "bond_A": 1.961, "bader_charge_e": 1.7}, "Ti": {"coordination": 3.6, "bond_A": 1.895, "bader_charge_e": 2.06}, "N": {"coordination": 3.2, "bond_A": 1.866, "bader_charge_e": -1.73}}, "mean_stress_in_the_plane_GPa": -20.0}, "r²SCAN": {"a_A": 3.211, "c_A": 4.95}, "PBEsol": {"a_A": 3.209, "c_A": 4.915}, "LDA": {"a_A": 3.179, "c_A": 4.859}, "gap_eV": {"r²SCAN+rVV10": 1.96, "r²SCAN": 1.96, "PBEsol": 1.67, "LDA": 1.67, "HSE06": 2.89}, "last_filled_and_first_empty_levels'_shifts_from_the_wurtzite_phase_eV": {"HSE06": [0.46, 0.37]}}}, "r²SCAN+rVV10_structure_of_the_wurtzite_phase": {"cell_A": [[9.612, 0.0, 0.0], [0.0, 11.099, 0.0], [0.0, 0.0, 10.346]], "fractional_positions": {"Ga": "0.9990 0.9989 0.9988; 0.1674 0.2481 0.9982; 0.0022 0.1646 0.2512; 0.1647 0.4116 0.2513; 0.0009 0.9989 0.5021; 0.1678 0.2462 0.5029; 0.9993 0.1664 0.7506; 0.1659 0.4141 0.7484; 0.0019 0.5001 0.9961; 0.1664 0.7514 0.9966; 0.9998 0.6675 0.2536; 0.1653 0.9203 0.2525; 0.9991 0.5008 0.5044; 0.1608 0.7553 0.5040; 0.0006 0.6681 0.7496; 0.1667 0.9179 0.7510; 0.3342 0.9987 0.9982; 0.5011 0.2511 0.9984; 0.3333 0.1668 0.2510; 0.4990 0.4110 0.2522; 0.4990 0.2450 0.5041; 0.3352 0.1626 0.7507; 0.3333 0.4992 0.9996; 0.4982 0.7512 0.9930; 0.5026 0.9240 0.2535; 0.5038 0.7558 0.5029; 0.4985 0.9168 0.7506; 0.8319 0.2494 0.9959; 0.6648 0.1637 0.2521; 0.6669 0.9990 0.5031; 0.8335 0.2460 0.5025; 0.6651 0.1668 0.7509; 0.8330 0.4172 0.7503; 0.6642 0.4995 0.9933; 0.8354 0.7519 0.9958; 0.8324 0.9218 0.2531; 0.6690 0.4998 0.5041; 0.8359 0.7527 0.5028; 0.6684 0.6682 0.7482; 0.8350 0.9171 0.7513", "Mg": "0.3328 0.0006 0.5004; 0.4998 0.4147 0.7477; 0.3326 0.6681 0.7496; 0.6670 0.0006 0.9964", "Ti": "0.3317 0.6682 0.2445; 0.3314 0.4989 0.4965; 0.8346 0.4149 0.2479; 0.6684 0.6684 0.2479", "N": "0.9991 0.0006 0.1885; 0.1655 0.2495 0.1877; 0.0000 0.1665 0.4390; 0.1631 0.4164 0.4394; 0.9996 0.0021 0.6896; 0.1661 0.2483 0.6907; 0.9994 0.1671 0.9400; 0.1673 0.4159 0.9393; 0.9996 0.4994 0.1899; 0.1651 0.7495 0.1910; 0.9985 0.6643 0.4396; 0.1587 0.9138 0.4358; 0.0000 0.4995 0.6908; 0.1589 0.7541 0.6880; 0.0008 0.6652 0.9406; 0.1654 0.9169 0.9420; 0.3330 0.9998 0.1896; 0.5010 0.2492 0.1896; 0.3325 0.1754 0.4352; 0.5029 0.4174 0.4409; 0.3317 0.9982 0.6966; 0.4995 0.2417 0.6875; 0.3337 0.1670 0.9414; 0.4977 0.4187 0.9478; 0.3315 0.4995 0.1971; 0.5014 0.7498 0.1919; 0.3327 0.6686 0.4324; 0.5075 0.9142 0.4372; 0.3238 0.4962 0.6725; 0.5081 0.7519 0.6861; 0.3316 0.6646 0.9514; 0.4935 0.9124 0.9383; 0.6683 0.0010 0.1941; 0.8340 0.2518 0.1906; 0.6678 0.1669 0.4400; 0.8348 0.4152 0.4337; 0.6689 0.9999 0.6914; 0.8341 0.2515 0.6892; 0.6668 0.1754 0.9371; 0.8343 0.4184 0.9416; 0.6675 0.5004 0.1919; 0.8334 0.7501 0.1905; 0.6696 0.6654 0.4323; 0.8343 0.9166 0.4409; 0.6749 0.5041 0.6872; 0.8348 0.7504 0.6890; 0.6675 0.6668 0.9413; 0.8411 0.9126 0.9370"}}, "run_times": ["one phase's search with PET-MAD, and its r²SCAN+rVV10 relaxations in our DFT code, 2 runs (96 atoms): 119 to 224 s each on 8 vCPUs (AMD EPYC).", "one phase's r²SCAN+rVV10 relaxations in our DFT code as a clamped film, with starts and steps from PET-MAD (96 atoms): 337 s on 8 vCPUs (Intel Xeon).", "one route's r²SCAN+rVV10 relaxations and elastic bands in our DFT code, with starts and steps from PET-MAD (96 atoms): 874 s on 8 vCPUs (AMD EPYC 9755).", "r²SCAN+rVV10 single points in our DFT code, with a search for lower electronic states and Bader charges (96 atoms): 600 s on 8 vCPUs (AMD EPYC 9755).", "the phases, bands and saddle relaxed again in r²SCAN, in our DFT code, with steps from PET-MAD (96 atoms): 640 s on 8 vCPUs (AMD EPYC 9755).", "r²SCAN single points in our DFT code, with a search for lower electronic states (96 atoms): 396 s on 8 vCPUs (AMD EPYC 9755).", "the phases, bands and saddle relaxed again in PBEsol, in our DFT code, with steps from PET-MAD (96 atoms): 422 s on 8 vCPUs (AMD EPYC 9755).", "PBEsol single points in our DFT code, with a search for lower electronic states (96 atoms): 75 s on 8 vCPUs (AMD EPYC 9755).", "the phases, bands and saddle relaxed again in LDA, in our DFT code, with steps from PET-MAD (96 atoms): 551 s on 8 vCPUs (AMD EPYC 9755).", "LDA single points in our DFT code, with a search for lower electronic states (96 atoms): 78 s on 8 vCPUs (AMD EPYC 9755).", "HSE06 single points in our DFT code, with a search for lower electronic states (96 atoms): 32 s on one H100."]}